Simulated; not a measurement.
{"formula": "V6P2N", "space_group": "C2/m", "property": "electric field gradients and quadrupole couplings", "method": {"name": "r²SCAN", "program": "dft", "known_error": "In our tests on 74 crystals, 83 quadrupole couplings of various elements lay typically 10% from the measured ones, and within 25% four times in five, though small ones can be far off."}, "notes": ["The gradients are for atoms at rest. Vzz is the tensor's principal value of largest size. A coupling is the size of eQVzz/h, for the isotope's tabulated quadrupole moment Q (Stone, IAEA, INDC(NDS)-0833, 2021). A site's number counts its element's sites in the structure's order."], "caution": "Some of these results are doubtful; see the notes after them.", "values": {"sites": {"V1": {"Vzz_1e21_V_per_m2": 3.19, "asymmetry": 0.63, "Vzz_axis": "at 83° to its shortest bond (to N)", "isotope": "51V", "quadrupole_coupling_size_MHz": 4.01, "highest_NQR_line_MHz": 0.824}, "V2": {"Vzz_1e21_V_per_m2": -1.12, "asymmetry": 0.41, "Vzz_axis": "at 78° to its shortest bond (to P)", "isotope": "51V", "quadrupole_coupling_size_MHz": 1.4, "highest_NQR_line_MHz": 0.296}, "V3": {"Vzz_1e21_V_per_m2": 2.1, "asymmetry": 0.52, "Vzz_axis": "along b", "isotope": "51V", "quadrupole_coupling_size_MHz": 2.64, "highest_NQR_line_MHz": 0.549}, "P": {"Vzz_1e21_V_per_m2": -1.95, "asymmetry": 0.83}, "N": {"Vzz_1e21_V_per_m2": -0.5, "asymmetry": 0.71, "isotope": "14N", "quadrupole_coupling_size_MHz": 0.246, "highest_NQR_line_MHz": 0.228}}}, "structure": {"cell": {"a": 9.57, "b": 3.109, "c": 7.134, "beta": 90.58}, "sites": [["V", "4i", 0.0417, 0, 0.7215], ["V", "4i", 0.3539, 0, 0.5623], ["V", "4i", 0.3731, 0, 0.9515], ["P", "4i", 0.2599, 0, 0.2464], ["N", "2a", 0, 0, 0]], "relaxed_in": "r²SCAN", "starting_structure": "a calculated one from the Alexandria database"}, "ground_state": {"method": "r²SCAN", "program": "dft", "energy_above_hull_meV_per_atom": 33, "magnetic_order": "none"}, "notes_on_the_results": {"notes": ["By Löwdin's projections, V1's d orbitals hold 3.98 electrons, and dxy + dx²−y² − (dxz + dyz)/2 − dz² is +0.01, with z along the axis of Vzz; V2's d orbitals hold 4.09 electrons, and dxy + dx²−y² − (dxz + dyz)/2 − dz² is −0.02, with z along the axis of Vzz; V3's d orbitals hold 4.02 electrons, and dxy + dx²−y² − (dxz + dyz)/2 − dz² is +0.25, with z along the axis of Vzz. These counts move charge from anions to cations, so they compare only between sites with like neighbours, and to about 0.03 electron. A positive imbalance makes Vzz more positive, but uneven p orbitals, which aren't counted, often outweigh it.", "At P and N, a coarser mesh of k-points may change the gradient by up to a quarter, or by 0.04 × 10²¹ V/m² where it is small.", "Where the asymmetry is near 1, Vzz's sign and axis say little."]}, "run_times": {"this_property": ["r²SCAN single point with electric field gradients, 2 runs (9 atoms): 17 s (1,764 k-points) and 37 s (3,888 k-points) on 16 vCPUs (AMD EPYC).", "r²SCAN single point (9 atoms, 864 k-points): 14 s on 16 vCPUs (AMD EPYC).", "Together these used 18 vCPU-minutes."]}}